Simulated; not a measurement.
{"title": "Selective deposition: binding and first reactions of BuNH₂ [butylamine] on bare Mo(110)", "notation": "A star marks what is bound to the surface.", "series": [{"series": "Selective deposition: BuNH₂ [butylamine] on each surface", "what_changes": "the surface"}, {"series": "Selective deposition: each inhibitor on bare Mo(110)", "what_changes": "the inhibitor"}], "method": {"slab": "The slab was cut from the bulk crystal, with 4 atomic layers. The lowest 2 are held at the bulk's places. For this record DFT relaxed all but the 32 held atoms of the slab's 64 (Mo₆₄), in a periodic cell of 10.89 by 10.89 Å at 109° (1.12 nm²) that is 27.5 Å high.", "dft": "Plane-wave PAW DFT, with a cutoff of 510 eV (around which the plane waves fade out), a 3×3 mesh of k-points centred on Γ, Gaussian smearing of 0.2 eV and a dipole correction. Each gas is one molecule in a box, at the same cutoff. Structures were converged on r²SCAN+rVV10's own forces, to 0.03 eV/Å unless a doubt says otherwise, by our optimiser, in which a learned potential only chooses the next point. Each energy is then a single point with a search for lower electronic states, magnetic ones included. The values in optB88-vdW, rev-vdW-DF2 and RPBE are such single points on r²SCAN+rVV10's structures, and not those methods' own minima or saddles. RPBE has no dispersion term, so can put a state that dispersion binds, as it does a large adsorbed molecule, far too high.", "search_for_poses": "Poses of the whole molecule were proposed by the learned potential PET-MAD-S 1.6.0 and another learned potential, from 240 starts and by brief heating. DFT relaxed 7 of the lowest. The bound state is the lowest that stayed whole, of those and of the reactions' own starts, and a lower one may exist.", "search_for_reactions": "The sorts of reaction were chosen by rule, from the molecule's groups and the face's sites. Each was searched with the potential PET-MAD (PET-MAD-S 1.6, learned from r²SCAN without spin), with D3(BJ) added, from many docked starts at a few sites of each kind and from the lowest poses, by climbing from half-made bonds and by driving them. DFT followed the likeliest paths of the likeliest sorts, going by their tops and by how firmly their products are held. A product is its own path's, and a lower one may lie at another site. A saddle has a negative curvature in DFT, and was followed down on both sides. No barrier was searched for between the gas, the bound state and a path's own start. A lower path, or another reaction altogether, may exist.", "warnings": "The optimiser's points go through the program's interface for dynamics, which can warn of a trajectory's energy whenever the search jumps to an unrelated structure. A real change of electronic state at a given structure shows against its single point, and is then listed as a doubt.", "states": "All of these are r²SCAN+rVV10's, unless a key names another method. An atom's number is its place in the cell, and a bonded neighbour is any atom within about 1.3 times the sum of the covalent radii, which at a saddle can be a mere contact. Energies count from the surface before the step, with any arriving gas far away. An imaginary wavenumber is from DFT's curvature along a direction that the optimiser's model gave, so its size is a lower limit. Where a molecule has no bound empty level, its LUMO is a state of its box. A d band's centre is taken from 10 eV below the Fermi level to 5 eV above. The dipole is the whole cell's, and is positive where its positive end is on top. Lists of vibrations hold the other atoms still, and so can give a smaller imaginary one. Positions are those of the molecule and the atoms that hold it, with the vacuum along +z."}, "known_errors": ["This method's transition states missed our check against measurements: r²SCAN+rVV10 put 18 of 19, mostly of small molecules on silicon and metals, lower against the gas than experiments do, and was off by 0.38 eV on average (76% of their mean size, or 3.7 decades in a rate at 250 °C), and rev-vdW-DF2 by 0.30 eV (59%). A second check judged r²SCAN+rVV10's mean errors by pass marks that we fixed beforehand. Its measurements are mostly of small molecules, and its desorptions mostly of weakly bound ones, near 200 K. The 55 free-energy barriers to desorption from metals were 22% off, mostly too high, which passes, but is no better than guessing one value for all (rev-vdW-DF2 was 30% off, mostly too low, and misses). Without Au and Ag r²SCAN+rVV10's error is 32%, which would miss. The 31 on bare oxides and graphite were 18% off, which passes (rev-vdW-DF2 was 29% off, and misses). The 20 prefactors of desorption were 1.5 decades off, mostly too high, which only just passes, but is no better than guessing one value for all. The 16 free-energy barriers to a first reaction on metals were 26% off, mostly too low, which misses (rev-vdW-DF2 was 26% off, mostly too low, and misses). The 14 free-energy barriers to a layer's decomposition on metals were 51% off, mostly too high, which misses, and is no better than guessing one value for all (rev-vdW-DF2 was 50% off, and misses). The worst was four times too high, in a perfect layer that left its fragments no free site, and 3 more layers gave no value. The 10 chances that a precursor reacts at a collision were 4.2 decades off, too high in 8, which misses, and is no better than guessing one value for all (rev-vdW-DF2 was 4.0 decades off, too high in 8, and misses). About half of those references are our estimates from the dose that saturates a face, whereas the calculation is for its best site. The 12 chances that H₂ or CH₄ reacts at a collision with a metal were 1.6 decades off, too high in 12, which passes (rev-vdW-DF2 was 1.0 decades off, too high in 10, and passes). The 43 full layers' densities were 27% off, which misses. On metals the outcome was right for 42 of 43 molecules that react on heating, and 18 of 27 that leave whole, which misses. Another 5 of its slowest cases hadn't ended. No rate was checked for a precursor of Mo, Ru or Hf, on a native oxide, or for any precursor on a layer.", "In r²SCAN+rVV10, 39 bound states moved by 0.02 eV on average (1% of the binding), and by 0.2 eV at most. The tops of 34 fastest reactions moved by 0.11 eV (11% of the barrier): four were lower by 0.1 to 0.5 eV, and three were higher, the worst by 0.8 and 1.2 eV. Once a slower reaction's top fell by 0.5 eV, which made it the fastest. Both searches share their potentials and their rules for sites, so they can miss the same path.", "Outside the rates, energies are electronic ones, extrapolated to no smearing, with no zero-point, thermal or entropy terms and no spin–orbit coupling. They hold for this slab and coverage, and the slab's size wasn't varied for this case.", "The face is one ideal slab, without steps, defects or impurities other than any that its description names, and it carries one such molecule in each cell.", "These are calculated steps on ideal slabs, and no forecast of whether or where a film grows, even where the methods agree. A rule that we built on such steps called 22 of 50 published cases of selective deposition rightly (44%), where always saying “no selectivity” gets 25."], "binding": {"value": {"quantity": "adsorption energy, which is negative where it binds. With its sign turned it's the barrier to desorption, if none lies in the way of adsorption", "eV": {"r²SCAN+rVV10": -1.66, "optB88-vdW": -1.57, "rev-vdW-DF2": -1.5, "RPBE": -0.37}, "agreement": "The slab's 3 methods with dispersion agree on the sign, and span 0.16 eV, or 10% of r²SCAN+rVV10's value. RPBE, without dispersion, has the same sign as r²SCAN+rVV10."}, "relaxed_poses_above_the_lowest_in_r²SCAN+rVV10_eV": "0.00, 0.00, 0.01, 0.01, 0.01, 0.03, 0.12. These are the relaxations' own energies, before any search for a lower magnetic state.", "held_by": "1 bond between its N and the face's Mo", "shortest_distances_Å": {"its N to the face's Mo": 2.3}, "states": {"the surface alone": {"bonded_neighbours_Å": {"Mo49": "10 Mo at 2.65 to 3.15", "Mo53": "10 Mo at 2.65 to 3.14"}, "bader_charges_e": {"Mo49": -0.07, "Mo53": -0.07}, "work_function_eV": 4.74, "d_band_centres_from_the_fermi_level_eV": {"Mo49": -0.34, "Mo53": -0.34}, "dipole_e_Å": 0.08}, "the free molecule": {"bonded_neighbours_Å": {"N69": "H79 1.01, H80 1.01, C68 1.46", "H76": "C67 1.10"}, "bader_charges_e": {"N69": -1.04, "H76": -0.04}, "homo_lumo_gap_eV": {"r²SCAN+rVV10": 5.47}}, "the bound molecule": {"bonded_neighbours_Å": {"Mo49": "N69 2.30, 10 Mo at 2.73 to 3.16", "Mo53": "10 Mo at 2.64 to 3.17", "N69": "H80 1.02, H79 1.02, C68 1.48, Mo49 2.30", "H76": "C67 1.11"}, "bader_charges_e": {"Mo49": 0.21, "Mo53": -0.02, "N69": -1.11, "H76": -0.07, "sum over the atoms from the gas": -0.02}, "work_function_eV": 3.65, "dipole_e_Å": 0.74}}, "vibrations": {"method": "r²SCAN+rVV10, harmonic, with imaginary wavenumbers written as negative", "moving_atoms": "C4H11N", "zero_point_energy_less_the_reactants_eV": 0.02, "wavenumbers_per_cm": [3487, 3416, 3100, 3056, 3034, 3032, 3000, 2984, 2969, 2898, 2802, 1602, 1484, 1478, 1475, 1463, 1427, 1406, 1390, 1374, 1327, 1308, 1295, 1227, 1192, 1166, 1095, 1078, 1045, 1010, 943, 924, 845, 808, 708, 549, 464, 345, 325, 279, 245, 194, 155, 129, 81, 62, 44, 28]}, "positions_Å": "Mo49 3.63 5.13 12.72; Mo53 6.36 5.14 12.58; C65 7.25 7.34 16.34; C66 5.86 6.73 16.17; C67 5.91 5.24 15.87; C68 4.58 4.52 15.90; N69 3.57 5.15 15.02; H70 7.76 6.90 17.20; H71 7.86 7.14 15.45; H72 7.20 8.42 16.47; H73 5.26 6.91 17.07; H74 5.34 7.25 15.35; H75 6.58 4.74 16.59; H76 6.42 5.08 14.90; H77 4.70 3.48 15.57; H78 4.20 4.51 16.93; H79 2.67 4.70 15.18; H80 3.44 6.12 15.29"}, "reactions": [{"sort": "scission of one of its C–H bonds", "equation": "BuNH₂ → C₄H₁₀N* + H*, by C–H scission", "reacting_bonds": {"where_the_path's_search_began": "at a C bonded to two C and two H, with the molecule's H brought to a Mo atom bonded to ten Mo, and its C to a Mo atom bonded to ten Mo", "bonds_to_break": ["C67–H75"], "pairs_that_the_search_drew_together": ["H75–Mo52", "C67–Mo64"]}, "outcome": "One saddle was found on the path.", "values": [{"quantity": "barrier, from the bound molecule to the highest saddle", "eV": {"r²SCAN+rVV10": 0.62, "optB88-vdW": 0.7, "rev-vdW-DF2": 0.61, "RPBE": 0.9}, "agreement": "The slab's 3 methods with dispersion span 0.09 eV, or 15% of r²SCAN+rVV10's value."}, {"quantity": "energy of the highest saddle, from the reactants apart", "eV": {"r²SCAN+rVV10": -1.05, "optB88-vdW": -0.86, "rev-vdW-DF2": -0.89, "RPBE": 0.53}, "agreement": "The slab's 3 methods with dispersion agree on the sign, and span 0.19 eV, or 18% of r²SCAN+rVV10's value. RPBE, without dispersion, has the opposite sign to r²SCAN+rVV10."}, {"quantity": "reaction energy with all the products on the surface, from the reactants apart", "eV": {"r²SCAN+rVV10": -2.13, "optB88-vdW": -1.8, "rev-vdW-DF2": -1.86, "RPBE": -0.25}, "agreement": "The slab's 3 methods with dispersion agree on the sign, and span 0.33 eV, or 15% of r²SCAN+rVV10's value. RPBE, without dispersion, has the same sign as r²SCAN+rVV10."}], "states": [{"state": "the path's start", "is": "a minimum", "energy_eV": -1.65, "lengths_Å": {"C67–H75": 1.11, "H75–Mo52": 3.62, "C67–Mo64": 3.34}, "bonded_neighbours_Å": {"Mo52": "10 Mo at 2.65 to 3.15", "Mo64": "10 Mo at 2.63 to 3.17", "C67": "H76 1.10, H75 1.11, C68 1.51, C66 1.52", "H75": "C67 1.11"}, "bader_charges_e": {"Mo52": -0.06, "Mo64": -0.03, "C67": 0.06, "H75": -0.07, "sum over the atoms from the gas": -0.01}, "work_function_eV": 3.67, "dipole_e_Å": 0.73, "other_bonds_since_the_reactants": "Mo60–N69 formed"}, {"state": "the saddle", "is": "a saddle", "energy_eV": -1.05, "lengths_Å": {"C67–H75": 1.52, "H75–Mo52": 3.27, "C67–Mo64": 2.43}, "imaginary_wavenumber_per_cm": 1018, "bonded_neighbours_Å": {"Mo52": "10 Mo at 2.66 to 3.17", "Mo64": "H75 1.81, C67 2.43, 10 Mo at 2.72 to 3.19", "C67": "H76 1.10, C68 1.51, C66 1.52, Mo64 2.43", "H75": "Mo64 1.81, Mo63 2.13"}, "bader_charges_e": {"Mo52": 0.01, "Mo64": 0.25, "C67": -0.2, "H75": -0.2, "sum over the atoms from the gas": -0.41}, "work_function_eV": 3.62, "dipole_e_Å": 0.76, "other_bonds_since_the_reactants": "Mo60–N69 and Mo63–H75 formed"}, {"state": "the path's end", "is": "a minimum", "energy_eV": -2.13, "lengths_Å": {"C67–H75": 3.0, "H75–Mo52": 3.71, "C67–Mo64": 2.32}, "bonded_neighbours_Å": {"Mo52": "10 Mo at 2.62 to 3.16", "Mo64": "H75 2.05, C67 2.32, 10 Mo at 2.64 to 3.21", "C67": "H76 1.14, C68 1.53, C66 1.54, Mo64 2.32, Mo61 2.54", "H75": "Mo63 1.91, Mo59 2.03, Mo64 2.05"}, "bader_charges_e": {"Mo52": -0.05, "Mo64": 0.36, "C67": -0.33, "H75": -0.5, "sum over the atoms from the gas": -1.0}, "work_function_eV": 3.64, "dipole_e_Å": 0.74, "other_bonds_since_the_reactants": "Mo49–H70, Mo59–H75, Mo60–N69, Mo61–C67, Mo61–H76, Mo63–H75 and Mo64–H75 formed"}], "vibrations_at_its_top": {"method": "r²SCAN+rVV10, harmonic, with imaginary wavenumbers written as negative", "moving_atoms": "C4H11MoN", "zero_point_energy_less_the_reactants_eV": -0.16, "wavenumbers_per_cm": [3501, 3423, 3094, 3043, 2993, 2971, 2958, 2938, 2920, 2789, 1701, 1609, 1482, 1479, 1466, 1443, 1392, 1359, 1340, 1311, 1283, 1276, 1202, 1123, 1096, 1060, 1052, 1039, 970, 944, 911, 854, 764, 659, 557, 446, 411, 354, 342, 316, 283, 199, 174, 161, 146, 131, 107, 93, 78, 55, -1024]}, "positions_Å": {"the saddle": "Mo52 4.55 2.57 12.60; Mo60 -0.93 2.58 12.71; Mo63 2.72 -0.03 12.57; Mo64 1.79 2.54 12.70; C65 4.15 2.48 15.71; C66 2.81 1.83 16.01; C67 1.67 2.32 15.12; C68 0.34 1.80 15.61; N69 -0.78 2.53 14.98; H70 4.59 2.06 14.79; H71 4.07 3.57 15.61; H72 4.89 2.26 16.49; H73 2.90 0.74 15.92; H74 2.54 2.03 17.05; H75 1.89 1.30 14.01; H76 1.67 3.42 15.12; H77 0.22 0.74 15.35; H78 0.27 1.88 16.70; H79 -0.76 3.51 15.27; H80 -1.67 2.15 15.30", "the path's end": "Mo49 3.66 5.16 12.61; Mo52 4.55 2.55 12.56; Mo59 -0.01 0.01 12.60; Mo60 -0.97 2.57 12.65; Mo61 0.87 5.09 12.67; Mo63 2.73 0.00 12.60; Mo64 1.83 2.64 12.73; C65 3.55 4.95 15.30; C66 2.58 3.85 15.67; C67 1.35 3.70 14.74; C68 0.35 2.86 15.54; N69 -0.97 2.73 14.90; H70 4.31 4.59 14.55; H71 3.04 5.86 14.96; H72 4.19 5.25 16.14; H73 3.11 2.89 15.72; H74 2.22 4.05 16.69; H75 1.44 0.89 13.71; H76 0.89 4.74 14.73; H77 0.76 1.86 15.67; H78 0.22 3.29 16.55; H79 -1.54 3.55 15.10; H80 -1.47 1.93 15.27"}}, {"sort": "scission of its N–H bond", "equation": "BuNH₂ → C₄H₁₀N* + H*, by N–H scission", "reacting_bonds": {"where_the_path's_search_began": "with the molecule's H brought to a Mo atom bonded to ten Mo, and its N to a Mo atom bonded to ten Mo", "bonds_to_break": ["N69–H79"], "pairs_that_the_search_drew_together": ["H79–Mo52", "N69–Mo64"]}, "outcome": "One saddle was found on the path.", "values": [{"quantity": "barrier, from the bound molecule to the highest saddle", "eV": {"r²SCAN+rVV10": 0.79, "optB88-vdW": 0.87, "rev-vdW-DF2": 0.79, "RPBE": 0.96}, "agreement": "The slab's 3 methods with dispersion span 0.08 eV, or 10% of r²SCAN+rVV10's value."}, {"quantity": "energy of the highest saddle, from the reactants apart", "eV": {"r²SCAN+rVV10": -0.87, "optB88-vdW": -0.69, "rev-vdW-DF2": -0.72, "RPBE": 0.59}, "agreement": "The slab's 3 methods with dispersion agree on the sign, and span 0.18 eV, or 21% of r²SCAN+rVV10's value. RPBE, without dispersion, has the opposite sign to r²SCAN+rVV10."}, {"quantity": "reaction energy with all the products on the surface, from the reactants apart", "eV": {"r²SCAN+rVV10": -2.54, "optB88-vdW": -2.3, "rev-vdW-DF2": -2.29, "RPBE": -0.94}, "agreement": "The slab's 3 methods with dispersion agree on the sign, and span 0.25 eV, or 10% of r²SCAN+rVV10's value. RPBE, without dispersion, has the same sign as r²SCAN+rVV10."}], "states": [{"state": "the saddle", "is": "a saddle", "energy_eV": -0.87, "lengths_Å": {"N69–H79": 1.34, "H79–Mo52": 1.9, "N69–Mo64": 2.27}, "imaginary_wavenumber_per_cm": 1328, "bonded_neighbours_Å": {"Mo52": "H79 1.90, N69 2.38, 10 Mo at 2.63 to 3.21", "Mo64": "N69 2.27, 10 Mo at 2.68 to 3.18", "N69": "H80 1.02, H79 1.34, C68 1.49, Mo64 2.27, Mo52 2.38", "H79": "N69 1.34, Mo52 1.90"}, "bader_charges_e": {"Mo52": 0.12, "Mo64": 0.18, "N69": -1.14, "H79": 0.04, "sum over the atoms from the gas": -0.41}, "work_function_eV": 3.76, "dipole_e_Å": 0.67}, {"state": "the path's end", "is": "a minimum", "energy_eV": -2.54, "lengths_Å": {"N69–H79": 3.51, "H79–Mo52": 3.61, "N69–Mo64": 2.19}, "bonded_neighbours_Å": {"Mo52": "N69 2.18, 10 Mo at 2.68 to 3.19", "Mo64": "N69 2.19, 10 Mo at 2.70 to 3.17", "N69": "H80 1.02, C68 1.48, Mo52 2.18, Mo64 2.19", "H79": "Mo63 1.93, Mo51 2.03, Mo62 2.05"}, "bader_charges_e": {"Mo52": 0.27, "Mo64": 0.26, "N69": -1.22, "H79": -0.51, "sum over the atoms from the gas": -1.09}, "work_function_eV": 3.89, "dipole_e_Å": 0.59, "other_bonds_since_the_reactants": "Mo51–H79, Mo52–N69, Mo62–H79 and Mo63–H79 formed"}]}], "rates": {"about": "Rates are by transition-state theory, from each named method's energies on r²SCAN+rVV10's structures, with a value for each temperature. The spread is the range of the methods' logarithms. rev-vdW-DF2 and optB88-vdW are close kin, so their agreement shows little. Gases are ideal, with their translation, rigid rotation, symmetry number and spin. Calculated vibrations are r²SCAN+rVV10's harmonic ones, of the whole molecule and of the surface's light atoms that it engages. A small imaginary one counts as real, and any under 50 cm⁻¹ is raised to that. Estimated vibrations come from a rule of ours, which turns a gas's rigid motions into soft vibrations and is fitted to calculated ones, so their prefactors are only typical ones. On 919 calculated states, most of them outside that fit, it misses the free energy's thermal part by 12% on average (about 13-fold in a rate at 280 °C), and by far more with bulky ligands, so it's shifted to match a like calculated state where there is one. Every site is taken to cover 0.2 nm², to match the calculated one, to ignore its neighbours and to trap each molecule that strikes it while it's empty. Desorption follows from that by detailed balance. “At once” marks a constant over kT/h, about 10¹³ s⁻¹, where this theory fails and no spread is given. A reaction's rate is how fast an unreacted site is converted for good, if that were its only reaction. A product can fall back until its by-product leaves, or until a further step uses it up, which is assumed to take a second. Only the time that a site spends unreacted is counted, so a rate can exceed that step's. An H atom that splits off an arriving molecule on a metal is assumed not to return. The rate includes the wait for a molecule, so it can't exceed the collisions, and methods that all reach that limit may still differ on the barrier. Tunnelling, other conformers and a weakly bound molecule's free gliding are left out, so the spread isn't the whole error. These are single steps on an ideal face, and not rates of growth.", "celsius": [150, 250, 350, 450], "gas_pressure_Pa": 10, "log10_collisions_with_a_site_per_second": [4.5, 4.4, 4.4, 4.4], "the_whole_molecule": {"vibrations": "calculated", "entropy_of_adsorption_J_per_mol_K_at_250_C_and_1_bar": -185, "desorption": {"log10_prefactor_per_second_at_250_C": 17.9, "arrhenius_activation_energy_eV_at_250_C": {"r²SCAN+rVV10": 1.59, "rev-vdW-DF2": 1.43, "optB88-vdW": 1.49}, "log10_rate_constant_per_second": {"r²SCAN+rVV10": [-1.1, 2.6, 5.0, 6.7], "rev-vdW-DF2": [0.8, 4.1, 6.3, 7.9], "optB88-vdW": [0.1, 3.5, 5.8, 7.4], "spread": [1.9, 1.5, 1.3, 1.2]}}, "log10_share_of_sites_taken_if_it_did_not_react": {"r²SCAN+rVV10": [0.0, 0.0, -0.7, -2.4], "rev-vdW-DF2": [0.0, -0.2, -1.9, -3.5], "optB88-vdW": [0.0, 0.0, -1.4, -3.1], "spread": [0.0, 0.2, 1.2, 1.1]}}, "reactions": [{"equation": "BuNH₂ → C₄H₁₀N* + H*, by C–H scission", "note": "By r²SCAN+rVV10 at 350 °C its H could return within a second, so its rate holds only if that H is carried off.", "vibrations": "calculated", "over_its_transition_state_from_the_bound_molecule": {"log10_prefactor_per_second_at_250_C": 12.4, "arrhenius_activation_energy_eV_at_250_C": {"r²SCAN+rVV10": 0.46, "rev-vdW-DF2": 0.46, "optB88-vdW": 0.55}, "log10_rate_constant_per_second": {"r²SCAN+rVV10": [6.9, 8.0, 8.7, 9.2], "rev-vdW-DF2": [7.0, 8.0, 8.8, 9.3], "optB88-vdW": [5.9, 7.1, 8.0, 8.6], "spread": [1.1, 0.9, 0.8, 0.7]}}, "log10_reverse_rate_constant_per_second": {"r²SCAN+rVV10": [0.5, 3.1, 4.8, 6.0], "rev-vdW-DF2": [1.9, 4.2, 5.7, 6.9], "optB88-vdW": [2.3, 4.5, 6.0, 7.1], "spread": [1.8, 1.4, 1.2, 1.1]}, "log10_chance_that_a_colliding_molecule_reacts_before_it_leaves": {"r²SCAN+rVV10": [0.0, 0.0, 0.0, 0.0], "rev-vdW-DF2": [0.0, 0.0, 0.0, 0.0], "optB88-vdW": [0.0, 0.0, 0.0, 0.0], "spread": [0.0, 0.0, 0.0, 0.0]}, "log10_rate_per_site_per_second_if_it_were_the_only_reaction": {"r²SCAN+rVV10": [4.5, 4.4, 4.4, 4.4], "rev-vdW-DF2": [4.5, 4.4, 4.4, 4.3], "optB88-vdW": [4.5, 4.4, 4.4, 4.3], "spread": [0.0, 0.0, 0.0, 0.1]}}, {"equation": "BuNH₂ → C₄H₁₀N* + H*, by N–H scission", "note": "By r²SCAN+rVV10 at 450 °C its H could return within a second, so its rate holds only if that H is carried off.", "vibrations": "calculated and estimated", "over_its_transition_state_from_the_bound_molecule": {"log10_prefactor_per_second_at_250_C": 13.1, "log10_rate_constant_per_second": {"r²SCAN+rVV10": [5.8, 7.2, 8.2, 8.9], "rev-vdW-DF2": [5.9, 7.3, 8.2, 8.9], "optB88-vdW": [4.9, 6.4, 7.5, 8.3], "spread": [1.0, 0.9, 0.7, 0.6]}}, "log10_rate_per_site_per_second_if_it_were_the_only_reaction": {"r²SCAN+rVV10": [4.5, 4.4, 4.4, 4.4], "rev-vdW-DF2": [4.5, 4.4, 4.4, 4.3], "optB88-vdW": [4.3, 4.4, 4.4, 4.3], "spread": [0.2, 0.0, 0.0, 0.1]}}]}, "run_times": ["placing of the adsorbate's starts, by geometry alone: 4 s on 4 vCPUs (Intel Xeon).", "relaxations with a learned potential, and not DFT, 2 runs (80 atoms): 2 to 43 s each on one shared H100.", "anneals by molecular dynamics, and relaxations with a learned potential, and not DFT, 3 runs (80 atoms): 15 to 32 s each on one shared H100.", "search for poses with the learned potential PET-MAD-S 1.6.0 and D3 (80 atoms): 973 s on 16 vCPUs (AMD EPYC).", "r²SCAN+rVV10 relaxation, with the learned potential PET-MAD choosing the steps, 10 runs (64 to 80 atoms): 118 to 724 s each on 16 vCPUs (AMD EPYC).", "r²SCAN+rVV10 single point, with a search for lower electronic states, 10 runs (64 to 80 atoms): 629 to 1,628 s each on 16 vCPUs (AMD EPYC, Intel Xeon).", "r²SCAN+rVV10 relaxation of a molecule in the DFT code, with the learned potential PET-MAD choosing the steps (16 atoms): 23 s on 8 vCPUs (AMD EPYC).", "r²SCAN+rVV10 single point of a molecule in the DFT code, with a search for lower electronic states (16 atoms): 20 s on 8 vCPUs (AMD EPYC).", "search for the step's paths with the learned potential PET-MAD and D3(BJ), 2 runs (80 atoms): 1,267 to 1,432 s each on 16 vCPUs (AMD EPYC, Intel Xeon).", "r²SCAN+rVV10 search for saddles and their ends in the DFT code, with the learned potential PET-MAD choosing the steps, 2 runs (80 atoms): 4,968 to 5,396 s each on 16 vCPUs (AMD EPYC).", "rev-vdW-DF2 single point of a molecule in the DFT code, with a search for lower electronic states (16 atoms): 29 s on 8 vCPUs (AMD EPYC).", "optB88-vdW single point of a molecule in the DFT code, with a search for lower electronic states (16 atoms): 22 s on 8 vCPUs (AMD EPYC).", "RPBE single point of a molecule in the DFT code, with a search for lower electronic states (16 atoms): 23 s on 8 vCPUs (AMD EPYC).", "rev-vdW-DF2 single point, with a search for lower electronic states, 2 runs (64 to 80 atoms): 342 to 602 s each on 16 vCPUs (AMD EPYC).", "optB88-vdW single point, with a search for lower electronic states, 2 runs (64 to 80 atoms): 237 to 500 s each on 16 vCPUs (AMD EPYC, Intel Xeon).", "RPBE single point, with a search for lower electronic states, 2 runs (64 to 80 atoms): 231 to 450 s each on 16 vCPUs (AMD EPYC).", "rev-vdW-DF2 single points on 3 structures in the DFT code, with a search for lower electronic states, 2 runs (80 atoms): 1,345 to 1,526 s each on 16 vCPUs (AMD EPYC, Intel Xeon).", "optB88-vdW single points on 3 structures in the DFT code, with a search for lower electronic states, 2 runs (80 atoms): 1,368 to 1,590 s each on 16 vCPUs (AMD EPYC).", "RPBE single points on 3 structures in the DFT code, with a search for lower electronic states, 2 runs (80 atoms): 1,325 to 1,449 s each on 16 vCPUs (AMD EPYC).", "r²SCAN+rVV10 force constants by finite differences in the DFT code, 10 runs (64 to 80 atoms): 349 to 3,200 s each on 16 vCPUs (AMD EPYC).", "r²SCAN+rVV10 force constants by finite differences in the DFT code (16 atoms): 709 s on 8 vCPUs (Intel Xeon)."]}